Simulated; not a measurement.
{"material": "amorphous Zr₅₆Mg₄₄ oxide", "family": "amorphous high-κ oxides", "design": {"base": "Zr", "second": "Mg", "second_percent": 44, "third": null, "third_percent": 0, "fourth": null, "fourth_percent": 0, "nitrogen": 0}, "nominal_atomic_percent": {"Mg": 17.19, "O": 60.94, "Zr": 21.88}, "method": "One cell of this glass, which learned potentials quenched from the melt and DFT then relaxed. One cell's values scatter about the glass's. Springs kept the hot anions from pairing. So fast a quench leaves more disorder than a real glass has, and the composition may really crystallise or unmix. VASP then calculated the cells in r²SCAN+rVV10 at one k-point, without spin. A cell counts as relaxed if no force is over 0.15 eV/Å. A learned potential proposes how the ions follow a strain or a field, and directions in which it slides are pinned. That can leave one cell's modulus a fifth too high. The moduli are Voigt's averages, an upper bound. Neighbours are counted within 1.32 times the cation's usual distance to its three nearest anions, and their means are over the cations. The mean bond length averages each kind of bond's median. The formation energy is from the elements' crystals and molecules, whose runs had their own cutoff and k-meshes, with no correction. The electrons' responses are plain r²SCAN's. The spectrum is of independent electrons on a finer mesh, with the empty bands raised by HSE06's shift. Tauc's line is fitted where α is 30,000 to 200,000 per cm, and no gap is given where it ends well below the cells' lowest transitions. The index is at 633 nm, from ε∞ in a finite field, with that spectrum's dispersion.", "check_against_measurements": {"summary": "Against measurements on dense films and bulk glasses of oxides and oxynitrides, this method's mean error, and its root-mean-square error in a change, were: density 1% low and 5% (45 cases); Young's modulus 18% low and 21% (29 cases); index 1% high and 3% (34 cases); dielectric constant κ 3% low and 37% (76 cases); Tauc gap 13% low and 23% (31 cases, and 1 with no value). Over amorphous materials of all sorts, they were 1% high and 2% for 50 bond lengths, and 1% high and 13% for 53 coordination numbers. No formation energy or thermal conductivity was compared.", "properties": {"density": {"bar": "met", "least_change_taken_as_resolved": "12%"}, "Young's modulus": {"bar": "missed, with an error in a change of 21% (23% among films), against a bar of 11% and 64% for predicting no change", "least_change_taken_as_resolved": "26%"}, "refractive index": {"bar": "missed, with an error in a change of 4.1% among films, against a bar of 3.5% and 19% for predicting no change", "least_change_taken_as_resolved": "7%"}, "dielectric constant κ": {"bar": "missed, with an error in a change of 37% (45% among films), against a bar of 15% and 90% for predicting no change", "least_change_taken_as_resolved": "57%"}, "Tauc gap": {"bar": "missed, with an error in a change of 23%, against a bar of 9% and 39% for predicting no change", "least_change_taken_as_resolved": "26%"}, "mean bond length": {"bar": "missed, with an error in a change of 2.7% among films, against a bar of 2% and 22% for predicting no change", "least_change_taken_as_resolved": "4%"}, "mean coordination number": {"bar": "missed, with an error in a change of 13% (15% among films), against a bar of 10% and 69% for predicting no change", "least_change_taken_as_resolved": "17%"}}}, "known_limit": "In the comparison with measurements, five of nine films with much La or Zr had a calculated κ of 1.6 to 1.8 times the measured one, though two of LaLuO₃ had a third too little. So a rise in κ that comes from adding either may not be real.", "atoms_in_the_cell": {"Mg": 17, "O": 61, "Zr": 22}, "density_g_per_cm3": 4.315, "youngs_modulus_gpa": 112.326, "mean_coordination": 5.41, "mean_bond_length_angstrom": 2.071, "formation_energy_ev_per_atom": -3.354, "bulk_modulus_gpa": 102.703, "shear_modulus_gpa": 42.622, "failures": [], "structure_from_the_learned_potential": {"cubic_cell_side_angstrom": 10.931, "positions_angstrom": {"Mg": [[10.793, 4.457, 9.393], [2.049, 2.519, 2.737], [9.228, 0.984, 6.566], [8.005, 9.941, 4.488], [5.226, 8.733, 9.383], [3.799, 4.086, 0.74], [4.892, 9.891, 5.853], [10.717, 9.104, 4.882], [2.689, 9.749, 7.426], [2.541, 10.304, 3.879], [8.844, 4.806, 7.212], [2.358, 7.388, 5.647], [5.555, 10.106, 2.773], [10.739, 0.738, 3.621], [0.079, 0.887, 0.095], [5.487, 7.366, 3.817], [1.638, 9.475, 10.332]], "O": [[8.303, 2.983, 0.722], [3.491, 10.103, 2.171], [7.692, 5.632, 0.471], [0.42, 7.818, 6.062], [7.138, 6.55, 2.892], [2.103, 4.635, 2.013], [10.509, 6.667, 2.172], [4.878, 4.967, 2.365], [6.813, 9.983, 9.492], [8.876, 0.669, 0.074], [10.725, 4.531, 0.43], [9.31, 5.356, 5.284], [6.504, 2.516, 2.906], [2.439, 0.765, 7.352], [0.002, 2.358, 9.492], [7.815, 1.399, 5.19], [2.505, 6.743, 7.546], [4.687, 6.008, 5.165], [4.142, 1.34, 9.473], [1.707, 5.657, 4.919], [10.745, 5.314, 7.544], [4.801, 5.052, 8.481], [3.129, 3.327, 4.223], [4.324, 0.646, 4.568], [3.35, 7.298, 3.219], [8.63, 8.636, 0.683], [0.457, 1.798, 1.765], [1.882, 0.547, 10.369], [6.899, 2.208, 8.857], [1.634, 1.122, 4.263], [6.077, 9.097, 4.54], [2.956, 9.263, 5.518], [5.736, 0.412, 1.007], [7.07, 5.494, 7.507], [9.473, 8.212, 8.672], [4.605, 9.675, 7.846], [0.561, 9.801, 3.156], [9.243, 8.384, 3.729], [10.721, 9.862, 0.05], [7.515, 10.485, 2.748], [0.941, 6.22, 9.743], [6.01, 0.499, 6.564], [1.699, 3.19, 6.87], [6.825, 3.854, 5.253], [8.591, 4.446, 2.876], [5.7, 4.048, 0.029], [4.654, 2.872, 6.38], [3.396, 2.244, 1.344], [3.26, 6.29, 0.181], [1.324, 9.036, 8.541], [2.474, 3.856, 9.709], [6.133, 7.123, 10.035], [5.502, 8.309, 1.821], [10.819, 3.532, 3.943], [9.621, 2.99, 6.412], [3.686, 9.275, 10.571], [1.413, 8.09, 0.998], [9.794, 10.703, 5.205], [9.097, 0.452, 8.422], [9.128, 1.772, 3.001], [8.716, 4.27, 9.16]], "Zr": [[2.833, 1.89, 5.674], [5.483, 4.779, 6.517], [1.114, 5.977, 0.856], [2.996, 5.711, 9.12], [2.082, 1.988, 8.93], [9.035, 6.384, 3.621], [6.729, 5.134, 9.579], [10.092, 3.331, 1.882], [3.294, 5.233, 3.658], [6.705, 4.328, 1.84], [0.455, 4.392, 5.812], [8.686, 3.149, 4.583], [3.518, 8.15, 1.368], [0.29, 7.445, 7.991], [5.76, 0.555, 8.494], [8.878, 9.791, 9.693], [8.717, 2.231, 9.588], [3.816, 0.568, 0.492], [10.491, 8.754, 1.78], [5.898, 1.905, 5.01], [7.543, 1.133, 1.656], [7.084, 7.477, 0.898]]}}, "structure_relaxed_by_dft": {"cubic_cell_side_angstrom": 10.933, "positions_angstrom": {"Mg": [[10.775, 4.468, 9.389], [2.049, 2.53, 2.751], [9.226, 0.985, 6.569], [8.007, 9.929, 4.487], [5.231, 8.736, 9.386], [3.79, 4.07, 0.732], [4.896, 9.896, 5.852], [10.727, 9.113, 4.871], [2.69, 9.761, 7.426], [2.547, 10.323, 3.88], [8.842, 4.798, 7.205], [2.366, 7.392, 5.637], [5.568, 10.09, 2.763], [10.746, 0.743, 3.626], [0.085, 0.886, 0.111], [5.493, 7.368, 3.813], [1.636, 9.48, 10.328]], "O": [[8.307, 2.982, 0.72], [3.497, 10.107, 2.174], [7.691, 5.63, 0.461], [0.419, 7.811, 6.047], [7.136, 6.536, 2.886], [2.089, 4.627, 2.007], [10.508, 6.671, 2.16], [4.87, 4.974, 2.357], [6.814, 9.982, 9.496], [8.882, 0.662, 0.084], [10.725, 4.533, 0.418], [9.313, 5.356, 5.287], [6.521, 2.529, 2.922], [2.441, 0.769, 7.364], [0.007, 2.359, 9.506], [7.816, 1.4, 5.187], [2.511, 6.722, 7.529], [4.686, 6.011, 5.15], [4.146, 1.34, 9.488], [1.7, 5.667, 4.903], [10.742, 5.318, 7.544], [4.799, 5.047, 8.482], [3.127, 3.343, 4.237], [4.32, 0.647, 4.58], [3.331, 7.311, 3.224], [8.632, 8.626, 0.673], [0.458, 1.805, 1.779], [1.887, 0.544, 10.393], [6.904, 2.207, 8.863], [1.634, 1.134, 4.275], [6.078, 9.102, 4.534], [2.952, 9.273, 5.519], [5.745, 0.424, 1.011], [7.069, 5.481, 7.51], [9.48, 8.213, 8.671], [4.604, 9.682, 7.848], [0.562, 9.816, 3.143], [9.246, 8.386, 3.723], [10.726, 9.866, 0.043], [7.527, 10.481, 2.745], [0.944, 6.22, 9.731], [6.025, 0.496, 6.567], [1.699, 3.203, 6.885], [6.821, 3.859, 5.26], [8.597, 4.453, 2.87], [5.696, 4.038, 0.038], [4.656, 2.866, 6.391], [3.401, 2.237, 1.372], [3.254, 6.292, 0.186], [1.34, 9.022, 8.539], [2.503, 3.852, 9.74], [6.112, 7.116, 10.045], [5.495, 8.293, 1.834], [10.824, 3.551, 3.936], [9.628, 2.986, 6.399], [3.691, 9.284, 10.578], [1.41, 8.096, 0.993], [9.795, 10.708, 5.203], [9.104, 0.456, 8.428], [9.135, 1.782, 3.004], [8.726, 4.263, 9.156]], "Zr": [[2.833, 1.901, 5.69], [5.472, 4.783, 6.517], [1.107, 5.974, 0.843], [3.004, 5.719, 9.124], [2.084, 1.995, 8.946], [9.042, 6.382, 3.618], [6.721, 5.124, 9.58], [10.101, 3.341, 1.888], [3.287, 5.243, 3.647], [6.701, 4.335, 1.841], [0.454, 4.404, 5.81], [8.678, 3.153, 4.576], [3.512, 8.148, 1.366], [0.293, 7.442, 7.978], [5.756, 0.551, 8.496], [8.883, 9.794, 9.702], [8.724, 2.237, 9.6], [3.818, 0.563, 0.506], [10.488, 8.758, 1.774], [5.901, 1.901, 5.015], [7.551, 1.134, 1.658], [7.078, 7.472, 0.895]]}}, "run_times": ["melt and quench on the learned potential PET-MAD-S 1.6 (with VASP's single points, to correct its pressure), 6 runs (100 to 102 atoms): 5,634 to 13,829 s each on 4 vCPUs (AMD EPYC).", "r²SCAN+rVV10 relaxation in VASP, 6 runs (100 to 102 atoms): 382 to 948 s each on 16 vCPUs (AMD EPYC, Intel Xeon).", "r²SCAN response to a field in VASP, 4 runs (100 to 102 atoms): 1,739 to 2,949 s each on 16 vCPUs (AMD EPYC).", "r²SCAN+rVV10 force constants in VASP, 4 runs (100 to 102 atoms): 580 to 660 s each on 16 vCPUs (AMD EPYC).", "r²SCAN+rVV10 elastic constants in VASP, 6 runs (100 to 102 atoms): 754 to 1,107 s each on 16 vCPUs (AMD EPYC, Intel Xeon).", "HSE06 levels in VASP, 4 runs (100 to 102 atoms): 189 to 329 s each on 16 vCPUs (AMD EPYC).", "r²SCAN optical spectrum in VASP, 4 runs (100 to 102 atoms): 720 to 873 s each on 16 vCPUs (AMD EPYC)."]}